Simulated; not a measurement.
{"formula": "La6Zn5Sn", "space_group": "Cmmm", "property": "optical response and colour of a metal", "method": {"name": "r²SCAN", "program": "dft", "known_error": "In our tests on 21 metals, its reflectance near 633 nm missed the measured one by 4 percentage points in the median, but by 19 to 28 in copper, TiN and AuAl₂, and in an earlier test by 38 in VN."}, "notes": ["The spectrum is that of independent particles, without local fields or spin–orbit coupling. The free electrons' damping isn't calculated, but taken as 0.1 eV. The transitions between bands are smeared by 0.1 eV, and their lifetimes, which would smooth peaks and dips, are left out.", "A reflectance is a flat surface's at normal incidence, and the colour is that of its mirror reflection in daylight. They and ε are means over polarisations. The film is free-standing and has that mean ε, and the sunlight is AM1.5G. The sphere is far smaller than the wavelength, and a value for a range is a mean over photon energy.", "r²SCAN misplaces the f levels of La, so the transitions from or to them are unreliable.", "The lowest plasmon is taken as the first energy at which ε₁ rises through zero with an ε₂ under 2, or under 5 if that zero is sharp. The strongest peak of energy loss can lie far higher. Over 8 eV ε₁ often grazes zero, so the plasmon can be many eV wide, and another zero could have counted. Its energy hasn't been tested against measurement."], "values": {"unscreened_plasma_energy_of_free_electrons_eV": 2.61, "least_unscreened_plasma_energy_over_polarisations_eV": 2.5, "polarisation_of_plasmon_and_onset": "none, as they are those of the mean ε", "lowest_plasmon_eV": 11.83, "interband_onset_eV": null, "reflectance_percent": {"450 nm": 53, "550 nm": 61, "633 nm": 60, "650 nm": 60}, "permittivity_at_633_nm": {"ε1": -5.1, "ε2": 22}, "interband_ε2": {"0.5 eV": 53, "0.75 eV": 27, "1 eV": 35, "1.25 eV": 36, "1.5 eV": 30, "2 eV": 22, "3 eV": 11, "5 eV": 6.1}, "plasmonic_quality_−ε1/ε2_at_633_nm": 0.23, "colour_CIELAB": {"L*": 82, "a*": -3, "b*": 6, "C*": 6}, "sunlight_absorbed_by_an_opaque_piece_percent": 40, "daylight_through_a_10_nm_film_percent": 23, "width_of_hyperbolic_range_eV": 0.0, "absorption_of_a_small_sphere_in_water_um2_per_um3": {"400 to 700 nm": 18, "700 to 1350 nm": 4.5}, "mean_interband_ε2_from_800_to_2500_nm": 34}, "structure": {"cell": {"a": 5.364, "b": 16.181, "c": 7.584}, "sites": [["La", "4k", 0, 0, 0.2431], ["La", "8n", 0, 0.3309, 0.2404], ["Zn", "2b", 0.5, 0, 0], ["Zn", "4i", 0, 0.1652, 0], ["Zn", "4j", 0, 0.1755, 0.5], ["Sn", "2c", 0.5, 0, 0.5]], "relaxed_in": "r²SCAN", "starting_structure": "a guess, made by putting other elements into a known structure and scaling its cell"}, "ground_state": {"method": "r²SCAN", "program": "dft", "energy_above_hull_meV_per_atom": 41, "magnetic_order": "none"}, "notes_on_the_results": {"notes": ["The free electrons' plasma energy is 2.61 eV (2.6 along a, 2.5 along b and 2.7 along c). The mean ε₁ first rises through zero at 0.75 eV, but with an ε₂ of 29 that is too damped to count as a plasmon. The lowest zero that is sharp, or has little loss, is the plasmon at 11.83 eV.", "Up to 8 eV, the mean ε₂ of the transitions between bands has a local peak of 37 at 1.2 eV. It is already over 1 at 0.3 eV, the lowest energy that is looked at, so no onset is given. A clear window, in which it stays under 1 just above the plasmon, is looked for only where the plasmon lies under 5 eV.", "The absorption of a small sphere of it in water has no strong, clear peak between 0.5 and 5 eV, but rises to 73 μm² per μm³ by 5 eV. The sphere's plasmon needs ε₁ near −3.5 and a small ε₂.", "From 0.71 eV to 0.78 eV, ε₁ is negative for one polarisation and positive for another. But to count as hyperbolic it has to be larger in size than ε₂ in both, and no such range is 0.05 eV wide. Within that stretch it comes nearest at 0.74 eV, where ε is −4.8 + 28i along a, −3.3 + 29i along b and 3.8 + 30i along c."]}, "run_times": {"this_property": ["r²SCAN single point with independent-particle optics (12 atoms, 200 k-points, 100-point k-mesh for the optics, 233 bands, k·p interpolation between the k-points): 2.4 min on 4 vCPUs (AMD EPYC)."]}}